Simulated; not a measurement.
{"formula": "AuClF2", "space_group": "Pnna", "property": "refractive index and optical absorption", "method": {"name": "r²SCAN+rVV10 by independent particles, moved to HSE06's gap, without excitons, local fields, phonons or spin–orbit coupling", "program": "dft", "known_error": "In our tests on 54 crystals with direct gaps over 1.2 eV, it missed the refractive index measured below the gap by 3% on average, while Abbe numbers were about a quarter too high, and absorption near the edge was often only half the measured."}, "notes": ["Local fields would lower the index and the absorption most for light polarised perpendicular to its chains. If p, d or f levels of Au form a band edge, spin–orbit coupling mixes them, which can brighten a weak or forbidden transition, though not one that parity forbids, and can shrink the spread between polarisations.", "If this gap lies between the filled and the empty d levels of Au, excitations within that shell can absorb light far below it.", "The onsets share the error of HSE06's gap. In our one test on a compound with trivalent Cu, Ag or Au, the mixed-valent AgO, HSE06's gap was a few tenths of an eV narrower than the measured one, though it often overstates other metals' gaps between d levels.", "The remaining notes are on the crystal's structure and ground state.", "In our tests on compounds of Rh, Ir, Pd, Pt or Au with oxygen or a halogen, the gap in r²SCAN+rVV10 was typically 30 to 50% narrower than HSE06's, which may itself be too wide."], "structure": {"cell": {"a": 7.256, "b": 4.159, "c": 9.306}, "sites": [["Au", "4c", 0.25, 0, 0.0829], ["Cl", "4d", 0.0675, 0.25, 0.25], ["F", "8e", 0.117, 0.2256, 0.9343]], "relaxed_in": "r²SCAN+rVV10", "starting_structure": "a calculated one from the Open Quantum Materials Database"}, "values": {"refractive_index_at_long_wavelengths": 2.02, "electronic_permittivity": 4.08, "refractive_index_at_589_nm": 2.1, "refractive_index_at_589_nm_by_polarisation": {"along a": 2.0, "along b": 1.98, "along c": 2.32}, "birefringence_at_long_wavelengths": 0.291, "birefringence_at_589_nm": 0.335, "abbe_number": 16, "onset_of_direct_absorption_at_1_per_μm_eV": 3.69, "onset_above_band_gap_eV": 0.29, "onset_of_direct_absorption_at_10_per_μm_eV": 3.86, "direct_absorption_at_589_nm_per_μm": 0, "efficiency_of_an_ideal_solar_cell_0.5_μm_thick_by_direct_absorption_percent": 0.8}, "ground_state": {"method": "r²SCAN+rVV10", "program": "dft", "energy_above_hull_meV_per_atom": 0, "magnetic_order": "none"}, "notes_on_the_results": {"notes": ["Every transition is moved up by 1.33 eV, which makes the least direct gap 3.40 eV, as in HSE06. That is also its band gap.", "The transition across r²SCAN+rVV10's least direct gap, at Γ, is forbidden or nearly so: its Kane energy 2|p|²/m is under 0.01 eV. The first transition at that point whose mean Kane energy is 1 eV or more lies 1.88 eV higher.", "Some polarisation reaches 1 per μm at 3.61 eV, and at 3.71 eV all of them do, a spread of 0.10 eV. By axis, it is first reached at 3.71 eV along a, 3.71 eV along b and 3.61 eV along c.", "Up to 10 eV, the mean ε₂, smoothed by 0.1 eV, has peaks of 4.9 at 5.3 eV, 6.7 at 6.4 eV and 2.2 at 7.4 eV.", "In hindsight, the test on AgO probably shows no error of HSE06's."]}, "run_times": {"this_property": ["HSE06 single point with band energies (16 atoms, 32 k-points, bands at 1 k-point): 35 s on 16 vCPUs (Intel Xeon).", "r²SCAN+rVV10 single point with independent-particle optics (16 atoms, 60 k-points, 30-point k-mesh for the optics, 137 bands, k·p interpolation between the k-points): 85 s on 4 vCPUs (Intel Xeon).", "r²SCAN+rVV10 single point with independent-particle optics (16 atoms, 60 k-points, 1 k-point for the optics, 25 empty bands): 24 s on 4 vCPUs (Intel Xeon).", "Together these used 17 vCPU-minutes."]}}